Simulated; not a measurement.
{"formula": "SrAuGe3", "space_group": "I4mm", "property": "optical response and colour of a metal", "method": {"name": "r²SCAN", "program": "dft", "known_error": "In our tests on 21 metals, its reflectance near 633 nm missed the measured one by 4 percentage points in the median, but by 19 to 28 in copper, TiN and AuAl₂, and in an earlier test by 38 in VN."}, "notes": ["The spectrum is that of independent particles, without local fields or spin–orbit coupling. The free electrons' damping isn't calculated, but taken as 0.1 eV. The transitions between bands are smeared by 0.1 eV, and their lifetimes, which would smooth peaks and dips, are left out.", "A reflectance is a flat surface's at normal incidence, and the colour is that of its mirror reflection in daylight. They and ε are means over polarisations. The film is free-standing and has that mean ε, and the sunlight is AM1.5G. The sphere is far smaller than the wavelength, and a value for a range is a mean over photon energy. The dip is the lowest clear local minimum from 390 to 750 nm, and its place is only rough.", "r²SCAN puts the filled d bands of Au too high, so any transitions from them begin too low, in a true metal by some tenths of an eV.", "The lowest plasmon is taken as the first energy at which ε₁ rises through zero with an ε₂ under 2, or under 5 if that zero is sharp. The strongest peak of energy loss can lie far higher. Over 8 eV ε₁ often grazes zero, so the plasmon can be many eV wide, and another zero could have counted. Its energy hasn't been tested against measurement."], "structure": {"cell": {"a": 4.611, "c": 10.206}, "sites": [["Sr", "2a", 0, 0, 0], ["Au", "2a", 0, 0, 0.3639], ["Ge", "2a", 0, 0, 0.6145], ["Ge", "4b", 0, 0.5, 0.2449]], "relaxed_in": "r²SCAN", "starting_structure": "a guess, made by putting other elements into a known structure and scaling its cell"}, "values": {"unscreened_plasma_energy_of_free_electrons_eV": 5.09, "least_unscreened_plasma_energy_over_polarisations_eV": 2.43, "polarisation_of_plasmon_and_onset": "across c", "lowest_plasmon_eV": 13.37, "interband_onset_eV": null, "reflectance_percent": {"450 nm": 54, "550 nm": 53, "633 nm": 54, "650 nm": 55}, "permittivity_at_633_nm": {"ε1": 2.3, "ε2": 18}, "dip_in_reflectance": {"wavelength_nm": 600, "reflectance_percent": 52}, "interband_ε2": {"0.5 eV": 36, "0.75 eV": 29, "1 eV": 30, "1.25 eV": 21, "1.5 eV": 19, "2 eV": 18, "3 eV": 19, "5 eV": 7.3}, "colour_CIELAB": {"L*": 78, "a*": 1, "b*": -2, "C*": 2}, "sunlight_absorbed_by_an_opaque_piece_percent": 41, "daylight_through_a_10_nm_film_percent": 23, "width_of_hyperbolic_range_eV": 0.0, "absorption_of_a_small_sphere_in_water_um2_per_um3": {"400 to 700 nm": 12, "700 to 1350 nm": 4.1}, "mean_interband_ε2_from_800_to_2500_nm": 26}, "ground_state": {"method": "r²SCAN", "program": "dft", "energy_above_hull_meV_per_atom": 47, "magnetic_order": "none"}, "notes_on_the_results": {"notes": ["The free electrons' plasma energy is 5.09 eV (6.0 across c and 2.4 along c). The plasmon is given for light polarised across c, where the crystal conducts best. With the transitions between bands, the lowest plasmon lies at 13.37 eV, where that polarisation's ε₁ rises through zero and ε₂, with the free electrons' part, is 0.66.", "For light polarised across c, the ε₂ of the transitions between bands is already over 1 at 0.3 eV, the lowest energy that is looked at, so no onset is given. A clear window, in which it stays under 1 just above the plasmon, is looked for only where the plasmon lies under 5 eV.", "At 633 nm, by axis, ε is −4.2 + 16i across c and 15 + 20i along c. Depending on the polarisation, it reflects 56% across c and 49% along c, a contrast of 7 points.", "The absorption of a small sphere of it in water has no strong, clear peak between 0.5 and 5 eV, but rises to 81 μm² per μm³ by 5 eV. The sphere's plasmon needs ε₁ near −3.5 and a small ε₂.", "From 0.54 eV to 3.49 eV, ε₁ is negative for one polarisation and positive for another. But to count as hyperbolic it has to be larger in size than ε₂ in both, and no such range is 0.05 eV wide. Within that stretch it comes nearest at 0.74 eV, where ε is −42 + 47i across c and 11 + 12i along c."]}, "run_times": {"this_property": ["r²SCAN single point with independent-particle optics (5 atoms, 600 k-points, 73 bands, k·p interpolation between the k-points): 69 s on 4 vCPUs (AMD EPYC)."]}}